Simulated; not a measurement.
{"material": "amorphous SiO₂/largely crystalline HfO₂ with an oxide layer of 75% Tb and 25% Pr", "family": "dipole layers between amorphous silica and largely crystalline hafnia", "design": {"dopant": "Pr", "codopant": "Tb", "share": 75}, "added_cations_1e14_per_cm2": {"Pr": 1.81, "Tb": 5.44}, "method": "Learned potentials made this structure. NEP89 quenched the two films, and PET-MAD relaxed them, and then, with every mass set to 25 u, melted the middle of the stack at 5000 K, held it at 3200 K for 4.5 ps, cooled it to 1400 K in 9 ps and then to 100 K, and relaxed it. r²SCAN in our DFT code at 500 eV (PAW, Γ point, dipole correction) then relaxed it for up to 12 steps, towards 0.12 eV/Å. Atoms tagged 0 stayed where the potentials put them, and those tagged 2 moved as one body. The undoped stacks' and crystalline oxides' values were calculated beforehand in our DFT code, with the same PAW files. A threshold shift is the vacuum step of a blank, which is the same stack with a layer of HfO₂, less this stack's. The learned potential is poor for open 4f shells, so it melted La in place of Pr, and only the DFT relaxation tells the two apart. There Pr is trivalent, with its 4f electrons held in the core, so their levels are left out of the gap. The learned potential is poor for open 4f shells, so it melted Y in place of Tb, and only the DFT relaxation tells the two apart. There Tb is trivalent, with its 4f electrons held in the core, so their levels are left out of the gap.", "check_against_measurements": "This method missed its check: for six elements, differences between mean shifts were 0.32 V off, where 0.25 was allowed and predicting no change gives 0.44. That supports a large change's direction, and not its size. The other quantities are unchecked. No measured shift was compared for Pr. No measured shift was compared for Tb.", "limits": "There is no silicon channel, gate metal or fixed charge, and the layer was put at the interface by hand. The potentials have no explicit long-range electrostatics. PET-MAD's energies favour large dipoles more than r²SCAN's do, so it probably exaggerates differences between layers. The slab's free faces can set its gap. The melt's height is fixed by an assumed volume for each oxide, which the added thickness mostly repeats.", "note": "This is one small glass. Its step scatters from glass to glass by 0.6 to 1.2 V, depending on the layer, so only the mean of many is a prediction. A state's shares are as our DFT code divides it among the atoms, and another division would give other shares.", "caution": "Some of these results are doubtful; see the notes after them.", "zero_of_the_shifts": "The blank only adds HfO₂ to HfO₂, which should shift nothing, yet its vacuum step lies 0.26 ± 0.05 V from that of the stack with no layer, for an unknown cause. So the zero of these shifts is unsure by about that much, and those from the blank were mostly more negative than the measured ones.", "threshold_shift_of_all_cells_V": {"mean": -0.464, "standard_error": 0.074, "cells": 128, "mean_from_the_stack_with_no_layer": -0.199}, "r2SCAN": {"vacuum_step_hafnia_less_silica_eV": -0.944, "slab_gap_eV": 4.556, "highest_filled_state_shares": {"O": 0.95, "Si": 0.0, "Hf": 0.05, "Tb": 0.0, "Pr": 0.0}, "lowest_empty_state_shares": {"O": 0.44, "Si": 0.02, "Hf": 0.46, "Tb": 0.02, "Pr": 0.06}, "threshold_shift_V": -0.674, "largest_force_left_eV_per_angstrom": 0.05, "dopants": {"Pr": {"effective_coordination_number": 5.95, "oxygen_bond_angstrom": 2.441, "share_of_its_oxygens_on_Si": 0.38, "share_of_its_oxygens_on_Hf": 0.77}, "Tb": {"effective_coordination_number": 5.28, "oxygen_bond_angstrom": 2.255, "share_of_its_oxygens_on_Si": 0.54, "share_of_its_oxygens_on_Hf": 0.54}}, "Si_O_Si_bridges": 41, "oxygens_on_one_Si": 14, "O_O_bonds": 0}, "structure_from_the_learned_potentials": {"cell_angstrom": [10.5, 10.5, 29.0], "elements": "O O O O Si O Si O O O O O Si O O Si Si Si O Si Si O O O Si O Si O O Si O O O Si O O O O O Si Si O O Si O O O O O Si Si O O O O O O Si Si O Si O O O Si Si O O Si O O Si O O Hf Hf O O O O O O O O O Hf Hf O Hf O Hf Hf Hf Hf O O Hf O Hf O O O O O O O O Hf Hf O Hf Hf Hf O O O Hf O O O O O O Hf O Hf O O O O O O Hf Hf O O O Hf O O O O Hf Hf O Tb Tb O O O O Tb O O Pr O O Tb O Tb Pr Tb O O", "tags": "10110000110111101011100100001110110111110001000101110100000011100101001011211212112221121211122221221211121222221122222121121111121221211112221211111111111111111111", "positions_angstrom": [[3.397, 7.84, 10.273], [8.443, 6.073, 7.787], [3.458, 5.348, 13.294], [5.523, 0.223, 12.119], [9.724, 2.888, 8.268], [2.887, 0.908, 7.973], [4.263, 3.494, 6.941], [10.034, 6.24, 5.777], [0.868, 8.855, 10.073], [2.243, 1.132, 13.325], [4.219, 4.968, 6.274], [9.562, 8.922, 12.745], [3.613, 1.766, 9.237], [5.894, 7.078, 9.863], [10.37, 5.727, 16.436], [7.697, 0.242, 5.798], [1.852, 0.849, 11.777], [8.454, 5.959, 6.154], [7.692, 1.004, 11.134], [2.709, 6.819, 13.372], [6.122, 5.637, 10.648], [3.634, 6.554, 8.136], [2.22, 6.694, 5.971], [0.227, 0.867, 11.43], [1.938, 1.7, 6.886], [7.77, 4.581, 5.564], [6.352, 8.117, 6.058], [4.83, 7.526, 5.913], [9.407, 6.42, 10.44], [6.15, 0.406, 10.648], [9.118, 2.682, 12.222], [3.028, 2.708, 6.185], [8.928, 8.918, 9.028], [8.836, 5.484, 9.276], [8.655, 2.882, 7.081], [9.322, 1.935, 9.503], [4.53, 5.234, 10.303], [7.4, 4.883, 9.961], [2.616, 1.673, 10.557], [9.29, 1.562, 11.055], [7.491, 9.409, 8.441], [9.236, 10.458, 5.354], [0.541, 7.594, 7.872], [9.48, 3.367, 13.704], [6.641, 9.567, 5.326], [3.904, 3.24, 8.533], [10.012, 4.357, 8.903], [6.569, 9.694, 9.723], [6.643, 8.289, 7.64], [4.311, 6.71, 9.577], [5.101, 4.85, 13.268], [3.832, 7.911, 13.395], [7.672, 0.173, 7.432], [8.115, 10.49, 14.448], [0.144, 10.117, 7.639], [0.609, 8.67, 5.471], [5.844, 3.1, 6.77], [0.024, 8.908, 8.72], [0.727, 7.261, 6.272], [7.322, 1.73, 5.246], [9.176, 9.257, 14.266], [1.56, 6.781, 14.544], [1.66, 7.211, 12.058], [1.306, 0.767, 5.714], [0.179, 10.134, 6.009], [2.108, 8.417, 10.996], [0.671, 2.4, 7.687], [6.13, 5.753, 12.282], [3.73, 6.478, 6.538], [7.495, 7.1, 5.512], [5.098, 1.271, 9.74], [7.357, 3.101, 6.152], [2.359, 0.382, 17.831], [5.352, 3.575, 17.475], [7.367, 7.348, 23.326], [9.064, 5.444, 18.096], [2.998, 9.749, 15.664], [8.515, 2.098, 23.754], [4.949, 7.777, 17.725], [8.841, 3.849, 21.941], [2.072, 5.615, 19.325], [7.781, 5.064, 16.518], [3.264, 5.594, 23.751], [0.867, 3.845, 21.748], [0.828, 9.097, 23.706], [1.19, 0.398, 19.554], [6.65, 3.547, 15.945], [8.516, 9.096, 23.754], [9.118, 2.153, 18.31], [6.115, 3.85, 21.741], [6.744, 0.171, 16.099], [1.099, 3.924, 19.675], [3.363, 9.103, 17.579], [7.367, 3.848, 23.327], [3.27, 9.101, 23.75], [6.074, 9.099, 23.695], [4.706, 9.1, 22.221], [0.019, 9.532, 15.234], [9.958, 9.098, 22.232], [3.27, 2.098, 23.75], [8.163, 3.783, 18.967], [3.586, 3.848, 21.933], [7.781, 9.157, 16.985], [9.904, 7.599, 18.066], [10.264, 9.168, 20.129], [3.591, 7.349, 21.941], [2.485, 9.801, 11.735], [4.706, 2.1, 22.22], [7.37, 0.347, 23.327], [0.826, 2.1, 23.709], [9.958, 2.099, 22.233], [2.12, 3.847, 23.331], [6.025, 0.193, 19.656], [7.873, 0.747, 19.112], [8.839, 7.351, 21.936], [6.07, 5.599, 23.698], [2.12, 7.348, 23.332], [6.117, 7.347, 21.739], [0.869, 7.351, 21.747], [4.937, 5.705, 20.125], [3.59, 0.351, 21.934], [2.218, 9.021, 19.474], [8.891, 7.691, 14.855], [2.124, 0.348, 23.332], [5.106, 2.017, 19.96], [1.066, 7.345, 19.48], [0.04, 3.67, 17.938], [10.095, 5.618, 19.987], [2.264, 2.293, 19.524], [0.822, 5.602, 23.699], [5.744, 9.238, 15.143], [8.512, 5.601, 23.75], [4.704, 5.598, 22.223], [5.838, 7.407, 19.553], [6.074, 2.101, 23.694], [4.774, 9.152, 20.095], [7.306, 6.376, 18.665], [0.337, 7.602, 16.091], [1.902, 7.698, 17.337], [8.843, 0.348, 21.941], [0.868, 0.347, 21.752], [6.118, 0.347, 21.741], [8.831, 9.374, 18.681], [9.954, 5.601, 22.226], [10.142, 4.82, 13.474], [6.116, 4.029, 19.497], [4.134, 9.957, 13.785], [10.264, 0.377, 18.03], [10.242, 2.06, 20.108], [7.271, 8.915, 19.784], [0.012, 2.539, 14.651], [6.799, 1.874, 13.132], [5.614, 5.068, 14.808], [2.508, 2.617, 16.196], [6.605, 7.181, 16.011], [7.832, 1.978, 16.723], [5.291, 3.353, 12.758], [1.418, 0.824, 15.54], [7.967, 3.371, 14.282], [9.864, 6.812, 12.472], [1.398, 4.352, 15.39], [3.783, 2.071, 17.891], [5.225, 0.228, 17.713], [5.787, 1.671, 15.054]]}, "structure_after_r2SCAN": {"cell_angstrom": [10.5, 10.5, 29.0], "elements": "O O O O Si O Si O O O O O Si O O Si Si Si O Si Si O O O Si O Si O O Si O O O Si O O O O O Si Si O O Si O O O O O Si Si O O O O O O Si Si O Si O O O Si Si O O Si O O Si O O Hf Hf O O O O O O O O O Hf Hf O Hf O Hf Hf Hf Hf O O Hf O Hf O O O O O O O O Hf Hf O Hf Hf Hf O O O Hf O O O O O O Hf O Hf O O O O O O Hf Hf O O O Hf O O O O Hf Hf O Tb Tb O O O O Tb O O Pr O O Tb O Tb Pr Tb O O", "tags": "10110000110111101011100100001110110111110001000101110100000011100101001011211212112221121211122221221211121222221122222121121111121221211112221211111111111111111111", "positions_angstrom": [[3.43, 7.955, 10.226], [8.443, 6.073, 7.787], [3.453, 5.627, 13.199], [5.517, 0.434, 12.068], [9.724, 2.888, 8.268], [2.887, 0.908, 7.973], [4.263, 3.494, 6.941], [10.034, 6.24, 5.777], [0.879, 8.934, 10.056], [2.239, 1.334, 13.258], [4.219, 4.968, 6.274], [9.508, 9.268, 12.562], [3.627, 1.778, 9.212], [5.907, 7.148, 9.757], [10.344, 6.284, 16.29], [7.697, 0.242, 5.798], [1.855, 1.01, 11.73], [8.454, 5.959, 6.154], [7.698, 1.113, 11.1], [2.742, 7.094, 13.336], [6.146, 5.75, 10.599], [3.634, 6.554, 8.136], [2.22, 6.694, 5.971], [0.246, 1.004, 11.393], [1.938, 1.7, 6.886], [7.77, 4.581, 5.564], [6.352, 8.117, 6.058], [4.83, 7.526, 5.913], [9.433, 6.507, 10.366], [6.182, 0.48, 10.614], [9.141, 2.863, 12.099], [3.028, 2.708, 6.185], [8.928, 8.904, 9.01], [8.857, 5.505, 9.268], [8.655, 2.882, 7.081], [9.304, 1.918, 9.459], [4.551, 5.324, 10.3], [7.418, 4.938, 9.972], [2.639, 1.8, 10.517], [9.292, 1.644, 11.03], [7.491, 9.409, 8.441], [9.236, 10.458, 5.354], [0.541, 7.594, 7.872], [9.472, 3.665, 13.528], [6.641, 9.567, 5.326], [3.904, 3.24, 8.533], [10.012, 4.357, 8.903], [6.617, 9.724, 9.752], [6.643, 8.289, 7.64], [4.317, 6.782, 9.556], [5.094, 5.187, 13.176], [3.872, 8.177, 13.336], [7.672, 0.173, 7.432], [8.105, 10.899, 14.254], [0.144, 10.117, 7.639], [0.609, 8.67, 5.471], [5.844, 3.1, 6.77], [0.024, 8.908, 8.72], [0.727, 7.261, 6.272], [7.322, 1.73, 5.246], [9.14, 9.641, 14.085], [1.638, 7.102, 14.534], [1.673, 7.429, 12.044], [1.306, 0.767, 5.714], [0.179, 10.134, 6.009], [2.158, 8.572, 10.952], [0.671, 2.4, 7.687], [6.158, 6.055, 12.201], [3.73, 6.478, 6.538], [7.495, 7.1, 5.512], [5.118, 1.266, 9.645], [7.357, 3.101, 6.152], [2.426, 0.897, 17.695], [5.418, 4.104, 17.286], [7.397, 7.942, 23.118], [9.076, 6.0, 17.9], [2.947, 10.099, 15.6], [8.545, 2.692, 23.546], [4.99, 8.281, 17.546], [8.871, 4.443, 21.733], [2.103, 6.159, 19.188], [7.837, 5.509, 16.319], [3.295, 6.188, 23.543], [0.898, 4.439, 21.54], [0.858, 9.691, 23.498], [1.223, 0.965, 19.372], [6.699, 4.002, 15.755], [8.546, 9.69, 23.546], [9.172, 2.708, 18.068], [6.146, 4.444, 21.533], [6.749, 0.616, 15.933], [1.121, 4.475, 19.473], [3.406, 9.591, 17.526], [7.398, 4.442, 23.119], [3.301, 9.695, 23.542], [6.105, 9.693, 23.487], [4.737, 9.694, 22.013], [0.011, 9.927, 15.011], [9.989, 9.692, 22.024], [3.3, 2.692, 23.542], [8.242, 4.331, 18.786], [3.617, 4.442, 21.725], [7.819, 9.636, 16.811], [9.946, 8.171, 17.894], [10.288, 9.774, 19.928], [3.621, 7.942, 21.733], [2.513, 9.974, 11.655], [4.736, 2.694, 22.012], [7.4, 0.941, 23.119], [0.856, 2.693, 23.501], [9.988, 2.693, 22.025], [2.15, 4.44, 23.123], [6.094, 0.777, 19.462], [7.94, 1.314, 18.911], [8.87, 7.945, 21.728], [6.1, 6.193, 23.49], [2.15, 7.942, 23.123], [6.147, 7.94, 21.531], [0.899, 7.945, 21.539], [4.996, 6.298, 19.923], [3.62, 0.945, 21.726], [2.236, 9.574, 19.356], [8.832, 8.111, 14.706], [2.155, 0.942, 23.124], [5.155, 2.59, 19.761], [1.085, 7.887, 19.31], [0.115, 4.201, 17.68], [10.12, 6.188, 19.779], [2.298, 2.864, 19.327], [0.853, 6.196, 23.491], [5.75, 9.68, 15.016], [8.543, 6.195, 23.542], [4.734, 6.192, 22.015], [5.899, 7.988, 19.355], [6.104, 2.695, 23.486], [4.809, 9.733, 19.855], [7.323, 6.956, 18.374], [0.426, 8.112, 15.971], [1.934, 8.188, 17.275], [8.873, 0.942, 21.733], [0.899, 0.941, 21.543], [6.148, 0.941, 21.533], [8.876, 9.944, 18.473], [9.984, 6.195, 22.018], [10.171, 5.107, 13.3], [6.169, 4.598, 19.287], [4.081, 10.258, 13.708], [10.338, 0.942, 17.769], [10.275, 2.628, 19.884], [7.324, 9.493, 19.594], [-0.045, 2.879, 14.553], [6.767, 2.202, 12.975], [5.621, 5.494, 14.686], [2.519, 3.076, 16.015], [6.63, 7.624, 15.884], [7.884, 2.449, 16.523], [5.266, 3.697, 12.648], [1.4, 1.234, 15.515], [7.947, 3.785, 14.044], [9.828, 7.128, 12.359], [1.228, 4.748, 15.29], [3.836, 2.611, 17.686], [5.275, 0.752, 17.541], [5.799, 2.128, 14.929]]}, "notes_on_the_results": {"known_limit": "Where our DFT code holds a lanthanide's 4f shell in the core, it uses pslibrary's PAW files with an added f projector. That projector was set by agreement with VASP, so a repeat in VASP isn't wholly independent. "}, "run_times": ["melt and quench of 2 cells with the learned potential PET-MAD, 64 runs (164 atoms): 2,642 to 5,636 s each on 4 vCPUs (AMD EPYC, Intel Xeon).", "r²SCAN relaxation in our DFT code, 128 runs (164 atoms): 145 to 1,518 s each on 16 vCPUs (AMD EPYC, Intel Xeon).", "HSE06 single point in our DFT code, 4 runs (164 atoms): 459 to 726 s each on 16 vCPUs (AMD EPYC)."]}